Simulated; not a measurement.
{"formula": "CrRh6Cu", "space_group": "P4/mmm", "property": "electric field gradients and quadrupole couplings", "method": {"name": "r²SCAN", "program": "dft", "known_error": "In our tests on 74 crystals, none a known magnet or with a U, 83 quadrupole couplings lay typically 10% from the measured ones, but small ones can be far off, and in four salts with nearly degenerate d orbitals Fe's Mössbauer splittings were mostly 1.6 to 3 times too large."}, "notes": ["The gradients are for atoms at rest. Vzz is the tensor's principal value of largest size. A coupling is the size of eQVzz/h, for the isotope's tabulated quadrupole moment Q (Stone, IAEA, INDC(NDS)-0833, 2021). A site's number counts its element's sites in the structure's order.", "The gradients are those of the magnetic state, whose order, uneven filling of the orbitals or slight distortion can give a site a gradient or an asymmetry that the structure's symmetry forbids. Where it makes a site's atoms differ, the largest is given. An NQR line leaves out the hyperfine field of that order, which would split it.", "The remaining notes are on the crystal's structure and ground state.", "r²SCAN puts the magnetic metals Cr, Fe and Co too low in energy beside many of their compounds, so one that has been made can seem unstable, most of all where that element is among its competing phases.", "r²SCAN can give a metal moments that are too large, or that the real one lacks, and can choose the wrong order."], "caution": "Some of these results are doubtful; see the notes after them.", "structure": {"cell": {"a": 3.768, "c": 7.544}, "sites": [["Cr", "1a", 0, 0, 0], ["Rh", "1c", 0.5, 0.5, 0], ["Rh", "1d", 0.5, 0.5, 0.5], ["Rh", "4i", 0, 0.5, 0.2475], ["Cu", "1b", 0, 0, 0.5]], "relaxed_in": "r²SCAN", "starting_structure": "a calculated one from the Alexandria database"}, "values": {"sites": {"Cr": {"Vzz_1e21_V_per_m2": -0.68, "asymmetry": 0.0, "isotope": "53Cr", "quadrupole_coupling_size_MHz": 2.48, "highest_NQR_line_MHz": 1.24}, "Rh1": {"Vzz_1e21_V_per_m2": -2.33, "asymmetry": 0.0}, "Rh2": {"Vzz_1e21_V_per_m2": 1.13, "asymmetry": 0.0}, "Rh3": {"Vzz_1e21_V_per_m2": -0.79, "asymmetry": 0.42}, "Cu": {"Vzz_1e21_V_per_m2": -0.04}}}, "ground_state": {"method": "r²SCAN", "program": "dft", "energy_above_hull_meV_per_atom": 31, "magnetic_order": "antiferromagnetic", "kind_of_order_is_decided_in_this_method": false}, "notes_on_the_results": {"notes": ["At Cu, a coarser mesh of k-points changes the gradient by 75%.", "By Löwdin's projections, Cu's d orbitals hold 9.68 electrons, and dxy + dx²−y² − (dxz + dyz)/2 − dz² is −0.01, with z along the axis of Vzz. These counts move charge from anions to cations, so they compare only between sites with like neighbours, and to about 0.03 electron. A positive imbalance makes Vzz more positive, but uneven p orbitals, which aren't counted, often outweigh it.", "At Cr, Rh1, Rh2 and Rh3, a coarser mesh of k-points may change the gradient by up to a quarter, or by 0.04 × 10²¹ V/m² where it is small.", "At Cu the asymmetry comes out as 0.00, with Vzz along c, and 63Cu's coupling and highest NQR line as 0.194 and 0.097 MHz. Only Vzz is given as a value, and it shows only that the gradient is near zero, since in a metal so small a one may be mostly the k-mesh's noise.", "The remaining notes are on the crystal's structure and ground state.", "The magnetic order is undecided, since the lowest states are too close to rank with confidence."]}, "run_times": {"this_property": ["r²SCAN single point with electric field gradients, 2 runs (16 atoms, spin-polarised): 45 s (400 k-points) and 81 s (864 k-points) on 16 vCPUs (AMD EPYC).", "r²SCAN single point (16 atoms, 400 k-points, spin-polarised): 55 s on 16 vCPUs (AMD EPYC).", "Together these used 48 vCPU-minutes."]}}